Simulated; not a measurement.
{"formula": "TlAuCl2F2", "space_group": "C2/c", "property": "Bader charges", "method": {"name": "r²SCAN+rVV10, with Bader's analysis of the density", "program": "our DFT code", "known_error": "In our tests on over 100 crystals, our DFT code's and VASP's mean charges of an element differed by 0.01 e in the median, and by about 0.3 e at most, in perchlorates, where our DFT code's match a calculation with all the electrons."}, "notes": ["A Bader charge is not an oxidation state: in a salt it's usually smaller, and in an alloy it also counts how the atoms share the space.", "Our own script averages the atoms' charges, and gives any maximum of the density on a bond between two like atoms of a non-metal or metalloid to those atoms.", "The values leave out spin–orbit coupling.", "The remaining notes are on the crystal's structure and ground state.", "In our tests on compounds of Rh, Ir, Pd, Pt or Au with oxygen or a halogen, the gap in r²SCAN+rVV10 was typically 30 to 50% narrower than HSE06's, which may itself be too wide."], "caution": "The crystal's structure or ground state is in some doubt; see the notes after the results.", "values": {"mean_charges_e": {"Tl": 0.87, "Au": 1.17, "Cl": -0.41, "F": -0.61}, "mean_basin_volumes_Å3": {"Tl": 30.1, "Au": 19.3, "Cl": 27.7, "F": 14.8}}, "structure": {"cell": {"a": 11.908, "b": 4.825, "c": 9.818, "beta": 107.47}, "sites": [["Tl", "4e", 0, 0.2058, 0.25], ["Au", "4c", 0.25, 0.25, 0], ["Cl", "8f", 0.1842, 0.0962, 0.6165], ["F", "8f", 0.0888, 0.3104, 0.8833]], "relaxed_in": "r²SCAN+rVV10", "starting_structure": "a calculated one, made by putting other elements into a structure from the Materials Project or the Crystallography Open Database and relaxing it with the learned potential PET-OMat"}, "ground_state": {"method": "r²SCAN+rVV10", "program": "our DFT code", "energy_above_hull_meV_per_atom": 92, "magnetic_order": "none"}, "notes_on_the_results": {"notes": ["The remaining notes are on the crystal's structure and ground state.", "The crystal's relaxation moved far from the starting structure."]}, "run_times": {"this_property": ["Our DFT code, r²SCAN+rVV10 single point with Bader charges (12 atoms, 180 k-points): 8 s on 16 vCPUs (Intel Xeon)."]}}